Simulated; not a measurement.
{"molecule": "Ru(CO)4(NMe3)", "what": "How tetracarbonyl(trimethylamine)ruthenium ionises, takes up an electron and breaks into ions, in the gas", "formula": "C7H9NO4Ru", "ligands": {"CO": "carbonyl", "NMe3": "trimethylamine"}, "about": "Each species is calculated as one molecule in vacuum, in its lowest form found. Molecules are chosen to fill series, and some have never been made.", "series": ["The ions of M(CO)4(NMe3), in the gas", "The ions of Ru(CO)4L (L neutral), in the gas", "Ions by the loss of CO from M(CO)4(NMe3), in the gas", "Ions by the loss of CO from Ru(CO)4L (L neutral), in the gas", "Ions by the loss of NMe3 from M(CO)4(NMe3), in the gas", "Ions by the loss of L from Ru(CO)4L (L neutral), in the gas"], "method": {"program": "PySCF 2.15.1, with density fitting. Our own code converges most of its orbitals, by direct minimisation, moves the atoms, and does some of its sums in a faster order.", "structures": "Relaxed in ωB97X-D3(BJ) and def2-TZVP (def2-SVP on C and H past 12 atoms), with core potentials beyond Kr, and with diffuse s and p functions for an anion. Differences of its forces gave the harmonic vibrations. Hirshfeld's charges and spins rest on spherical, spin-restricted Hartree–Fock atoms in their ground configurations, with fractional fillings.", "search": "A neutral's shapes, conformers and spins were searched with the learned potential OrbMol-v2, and then with DFT. Each ion was relaxed in its likely spins, first in def2-SVP, from the neutral's structure, from forms that the potential proposed and, with up to 8 atoms, from stretched and bent ones. It's the lowest form that any start reached, even if its bonds changed. Other isomers weren't searched for, and may lie lower.", "energies": "Differences of single points on those structures, with all electrons and scalar relativity (X2C), in x2c-TZVPPall with diffuse s, p and d functions (on H, x2c-TZVPall with a diffuse s). Each electronic state is the lowest found in ωB97X-D3(BJ), and the other methods start from it. Open shells are unrestricted, and so is a singlet where that was found to lower it. The main method is ωB97M-V, whose VV10 term is added after convergence, and B2GP-PLYP is a double hybrid. Each species has the spin that is lowest in ωB97M-V, unless all three other functionals put another lower. PBE0, and r²SCAN more so, tend to spread a hole or an extra electron too widely, which makes such ions too stable. An anion counts only if it holds its electron, in ωB97M-V and at its own structure, since the energy of one that doesn't depends on the basis.", "shared_terms": "Every method's value includes the same spin–orbit shift, from two-component X2C with Boettger's screening, in a split-valence basis, with 30% exact and 70% non-collinear Slater exchange, whose spin part is scaled where a transition metal's spin would otherwise change. In tests that scaling itself lowered a state by up to 0.14 eV (2% of an ionisation energy), and which states had it isn't recorded. The shift can also miss much of a degenerate level's lowering, which matters most in small radicals of heavy metals. Adiabatic values and thresholds are for 0 K, with the same unscaled zero-point energies. Vertical ones have none. An affinity is positive where the anion lies below the neutral.", "neutrals_whose_search_was_refined_in_PBE0-D3(BJ)_in_dft": ["Ru(CO)4(NMe3)", "Ru(CO)3(NMe3)", "CO", "Ru(CO)4", "NMe3"]}, "checks_against_measurements": ["On 24 measured vertical ionisation energies of transition metals' compounds (d⁰ and d¹⁰ halides and oxides, metallocenes and two carbonyls), ωB97M-V is off by a mean of 0.22 eV (2.3%), which passes the limit of 5% that was set beforehand, as do its trends. It had no case like this one, so this counts as unchecked.", "On 23 measured adiabatic ionisation energies of transition metals' compounds (small oxides, carbonyls, Cp compounds and three monofluorides), ωB97M-V is off by a mean of 0.22 eV (2.9%), which passes the limit of 5% that was set beforehand, as do its trends. It had no case like this one, so this counts as unchecked.", "On 36 measured adiabatic electron affinities of transition metals' compounds (mostly oxides and carbonyls, with only two halides), ωB97M-V is off by a mean of 0.20 eV (9.8%), which passes the limit of 12% that was set beforehand, as do its trends. It had no case like this one, so this counts as unchecked.", "On 14 measured vertical detachment energies (two thirds of them of metal halides' closed-shell anions), ωB97M-V is off by a mean of 0.13 eV (2.7%), but that is too few to judge. It gave no value for 1 more. Its mean signed error is -2.0%, and its largest is 0.22 eV. Its differences between related molecules are 17% off, and 5 of the 5 that are clearly not zero have the right sign. The other methods' mean errors are PBE0-D3(BJ) 11.1% on 14, r²SCAN-D4 15.0% on 14, B2GP-PLYP-D3(BJ) 5.4% on 14, CCSD(T) 1.2% on 14.", "On 16 measured thresholds of dissociative ionisation (of halomethanes, three hydrides and three carbonyls), ωB97M-V is off by a mean of 0.25 eV (2.1%), which passes the limit of 3% that was set beforehand, as do its trends. It had no case like this one, so this counts as unchecked.", "Vertical affinities and the other thresholds have no check of their own."], "check_of_the_search": "120 of these molecules, of up to 25 atoms, were drawn at random and calculated again from other starts, with twice the search. Of 63 main-group ones, 59 kept their ionisation energies and adiabatic affinity within 0.05 eV (about 0.5% of an ionisation energy), and in 1 a value changed by over 0.2 eV or only one search found the ion. Of 57 with a transition metal, 54 kept their ionisation energies and adiabatic affinity within 0.05 eV (about 0.5% of an ionisation energy), and in none a value changed by over 0.2 eV or only one search found the ion.", "check_in_a_second_code": "Psi4 1.11 repeated ωB97M-V's single points for 56 small molecules drawn at random, from its own first guess and with no search for the electronic state. Of 99 adiabatic ionisation energies and affinities, 88 agree within 0.02 eV (about 0.2% of an ionisation energy, or 1% of an affinity), and 9 differ by over 0.1 eV. In 8 of those Psi4's total energies are the higher, as they would be if it stopped in a higher state. The median difference is 0.3 meV. ", "doubts": ["Some of these results are doubtful; see the notes after them."], "ionisation": {"vertical_ionisation_energy": {"eV": {"ωB97M-V": 7.54, "PBE0-D3(BJ)": 7.64, "r²SCAN-D4": 7.71, "B2GP-PLYP-D3(BJ)": 7.88}, "agreement": "They agree on its sign, and span 0.34 eV (5% of ωB97M-V's).", "of_which_eV": {"spin–orbit": -0.04}}, "adiabatic_ionisation_energy": {"eV": {"ωB97M-V": 6.53, "PBE0-D3(BJ)": 6.69, "r²SCAN-D4": 6.84, "B2GP-PLYP-D3(BJ)": 6.95}, "agreement": "They agree on its sign, and span 0.42 eV (6% of ωB97M-V's).", "of_which_eV": {"zero-point": 0.01, "spin–orbit": 0.0}}, "the_ion's_relaxation_from_the_neutral's_structure_in_ωB97M-V_eV": -1.05, "the_orbital_that_is_emptied_in_ωB97M-V": {"percent_on": {"Ru 4d": 51, "C 2p": 20, "O 2p": 14, "C 2s": 10, "beyond the free atoms' filled and partly filled shells": 5}, "rms_radius_Å": 1.8, "without_that_electron_it_is_a": "doublet"}}, "attachment": {"adiabatic_electron_affinity": {"the_ion_is": "loosely held pieces", "eV": {"ωB97M-V": 0.85, "PBE0-D3(BJ)": 1.1, "r²SCAN-D4": 1.22, "B2GP-PLYP-D3(BJ)": 1.01}, "agreement": "They agree on its sign, and span 0.37 eV (44% of ωB97M-V's).", "of_which_eV": {"zero-point": 0.13, "spin–orbit": 0.0}}, "anion's_vertical_detachment_energy": {"the_ion_is": "loosely held pieces", "eV": {"ωB97M-V": 2.42, "PBE0-D3(BJ)": 2.56, "r²SCAN-D4": 2.6, "B2GP-PLYP-D3(BJ)": 2.63}, "agreement": "They agree on its sign, and span 0.21 eV (9% of ωB97M-V's).", "of_which_eV": {"spin–orbit": 0.0}}, "the_extra_electron's_orbital_in_the_relaxed_anion_in_ωB97M-V": {"percent_on": {"C 2p": 42, "Ru 4d": 19, "O 2p": 19, "C 2s": 9, "beyond the free atoms' filled and partly filled shells": 8}, "rms_radius_Å": 2.2, "without_that_electron_it_is_a": "singlet"}, "notes": ["At the neutral's structure, Ru(CO)4(NMe3)⁻ isn't bound in these calculations, so no vertical affinity is given.", "Ru(CO)4(NMe3)⁻ has 1 stretched or broken Ru–N bond (4.78 Å). Without the long bond, its pieces are C4O4Ru (Hirshfeld charge -0.96) and C3H9N (Hirshfeld charge -0.04).", "A spectrum is unlikely to show the adiabatic value, since that form is so unlike the neutral, and a barrier may lie between them.", "With its dipole of 5.1 D in ωB97M-V, the neutral may hold an electron very weakly at its own structure, farther out than these bases reach."]}, "breaking": {"a_threshold_is": "The least energy that an electron has to bring, for two parts at rest in their lowest forms. An ion can appear later than that, since no barrier or rate of breaking is calculated, and attachment happens only at the molecule's resonances, which aren't calculated either. A negative threshold means that the step gives out energy. To break a bond into neutrals or an ion pair, an electron usually has to excite the molecule first, which can take several eV more than the energy given. Only the breaks that are listed were calculated, and another, such as one within a ligand or the loss of H2 or HX, may need less.", "breaks": [{"parts": [{"species": "Ru(CO)3(NMe3)", "name": "tricarbonyl(trimethylamine)ruthenium", "spins": {"Ru(CO)3(NMe3)": "singlet", "Ru(CO)3(NMe3)⁺": "doublet", "Ru(CO)3(NMe3)⁻": "doublet"}, "in_ωB97M-V_eV": {"adiabatic ionisation energy": 6.33, "adiabatic electron affinity": 0.58}}, {"species": "CO", "name": "carbon monoxide", "spins": {"CO": "singlet", "CO⁺": "doublet"}, "in_ωB97M-V_eV": {"adiabatic ionisation energy": 14.21}, "notes": ["No form of CO⁻ was found that holds its electron and lies less than 1 eV above CO, in ωB97X-D3(BJ) and without zero-point energy."]}], "thresholds": [{"bond dissociation energy at 0 K": "Ru(CO)4(NMe3) → Ru(CO)3(NMe3) + CO", "eV": {"ωB97M-V": 1.14, "PBE0-D3(BJ)": 1.27, "r²SCAN-D4": 1.34, "B2GP-PLYP-D3(BJ)": 1.18}, "agreement": "They agree on its sign, and span 0.20 eV (18% of ωB97M-V's).", "of_which_eV": {"zero-point": -0.1, "spin–orbit": 0.0}}, {"dissociative ionisation": "e⁻ + Ru(CO)4(NMe3) → Ru(CO)3(NMe3)⁺ + CO + 2 e⁻", "eV": {"ωB97M-V": 7.47, "PBE0-D3(BJ)": 7.87, "r²SCAN-D4": 8.17, "B2GP-PLYP-D3(BJ)": 8.18}, "agreement": "They agree on its sign, and span 0.71 eV (10% of ωB97M-V's).", "of_which_eV": {"zero-point": -0.08, "spin–orbit": 0.0}, "dissociation_energy_of_Ru(CO)4(NMe3)⁺_into_these_in_ωB97M-V_eV": 0.94}, {"dissociative ionisation": "e⁻ + Ru(CO)4(NMe3) → Ru(CO)3(NMe3) + CO⁺ + 2 e⁻", "eV": {"ωB97M-V": 15.35, "PBE0-D3(BJ)": 15.25, "r²SCAN-D4": 15.18, "B2GP-PLYP-D3(BJ)": 15.21}, "agreement": "They agree on its sign, and span 0.17 eV (1% of ωB97M-V's).", "of_which_eV": {"zero-point": -0.09, "spin–orbit": 0.0}, "dissociation_energy_of_Ru(CO)4(NMe3)⁺_into_these_in_ωB97M-V_eV": 8.82}, {"dissociative attachment": "e⁻ + Ru(CO)4(NMe3) → Ru(CO)3(NMe3)⁻ + CO", "eV": {"ωB97M-V": 0.56, "PBE0-D3(BJ)": 0.55, "r²SCAN-D4": 0.47, "B2GP-PLYP-D3(BJ)": 0.38}, "agreement": "They agree on its sign, and span 0.18 eV (32% of ωB97M-V's).", "of_which_eV": {"zero-point": -0.18, "spin–orbit": 0.0}, "dissociation_energy_of_Ru(CO)4(NMe3)⁻_into_these_in_ωB97M-V_eV": 1.41}, {"ion pair": "e⁻ + Ru(CO)4(NMe3) → Ru(CO)3(NMe3)⁻ + CO⁺ + e⁻", "eV": {"ωB97M-V": 14.77, "PBE0-D3(BJ)": 14.52, "r²SCAN-D4": 14.3, "B2GP-PLYP-D3(BJ)": 14.41}, "agreement": "They agree on its sign, and span 0.47 eV (3% of ωB97M-V's).", "of_which_eV": {"zero-point": -0.17, "spin–orbit": 0.0}}]}, {"parts": [{"species": "Ru(CO)4", "name": "tetracarbonylruthenium", "spins": {"Ru(CO)4": "singlet", "Ru(CO)4⁺": "doublet", "Ru(CO)4⁻": "doublet"}, "in_ωB97M-V_eV": {"adiabatic ionisation energy": 7.14, "adiabatic electron affinity": 1.7}}, {"species": "NMe3", "name": "trimethylamine", "spins": {"NMe3": "singlet", "NMe3⁺": "doublet"}, "in_ωB97M-V_eV": {"adiabatic ionisation energy": 7.72}, "notes": ["No form of NMe3⁻ was found that holds its electron and lies less than 1 eV above NMe3, in ωB97X-D3(BJ) and without zero-point energy."]}], "thresholds": [{"bond dissociation energy at 0 K": "Ru(CO)4(NMe3) → Ru(CO)4 + NMe3", "eV": {"ωB97M-V": 1.05, "PBE0-D3(BJ)": 1.02, "r²SCAN-D4": 1.11, "B2GP-PLYP-D3(BJ)": 1.18}, "agreement": "They agree on its sign, and span 0.16 eV (15% of ωB97M-V's).", "of_which_eV": {"zero-point": -0.12, "spin–orbit": 0.0}}, {"dissociative ionisation": "e⁻ + Ru(CO)4(NMe3) → Ru(CO)4⁺ + NMe3 + 2 e⁻", "eV": {"ωB97M-V": 8.19, "PBE0-D3(BJ)": 8.49, "r²SCAN-D4": 8.82, "B2GP-PLYP-D3(BJ)": 8.97}, "agreement": "They agree on its sign, and span 0.78 eV (10% of ωB97M-V's).", "of_which_eV": {"zero-point": -0.1, "spin–orbit": 0.0}, "dissociation_energy_of_Ru(CO)4(NMe3)⁺_into_these_in_ωB97M-V_eV": 1.66}, {"dissociative ionisation": "e⁻ + Ru(CO)4(NMe3) → Ru(CO)4 + NMe3⁺ + 2 e⁻", "eV": {"ωB97M-V": 8.77, "PBE0-D3(BJ)": 8.58, "r²SCAN-D4": 8.57, "B2GP-PLYP-D3(BJ)": 8.88}, "agreement": "They agree on its sign, and span 0.31 eV (4% of ωB97M-V's).", "of_which_eV": {"zero-point": -0.16, "spin–orbit": 0.0}, "dissociation_energy_of_Ru(CO)4(NMe3)⁺_into_these_in_ωB97M-V_eV": 2.24}, {"dissociative attachment": "e⁻ + Ru(CO)4(NMe3) → Ru(CO)4⁻ + NMe3", "eV": {"ωB97M-V": -0.65, "PBE0-D3(BJ)": -0.91, "r²SCAN-D4": -1.02, "B2GP-PLYP-D3(BJ)": -0.78}, "agreement": "They agree on its sign, and span 0.37 eV (57% of ωB97M-V's).", "of_which_eV": {"zero-point": -0.15, "spin–orbit": 0.0}, "dissociation_energy_of_Ru(CO)4(NMe3)⁻_into_these_in_ωB97M-V_eV": 0.2}, {"ion pair": "e⁻ + Ru(CO)4(NMe3) → Ru(CO)4⁻ + NMe3⁺ + e⁻", "eV": {"ωB97M-V": 7.08, "PBE0-D3(BJ)": 6.65, "r²SCAN-D4": 6.45, "B2GP-PLYP-D3(BJ)": 6.92}, "agreement": "They agree on its sign, and span 0.63 eV (9% of ωB97M-V's).", "of_which_eV": {"zero-point": -0.2, "spin–orbit": 0.0}}]}], "notes": ["In ωB97M-V the lowest dissociative ionisation here is e⁻ + Ru(CO)4(NMe3) → Ru(CO)3(NMe3)⁺ + CO + 2 e⁻, at 7.47 eV. It's the lowest in the other methods too.", "In ωB97M-V the lowest dissociative attachment here is e⁻ + Ru(CO)4(NMe3) → Ru(CO)4⁻ + NMe3, at -0.65 eV. It's the lowest in the other methods too."]}, "structures": [{"species": "Ru(CO)4(NMe3)", "spin": "singlet", "in_ωB97X-D3(BJ)": {"parts": [{"part": "Ru", "count": 1, "Hirshfeld_charge_e": 0.17}, {"part": "CO", "count": 3, "distances_Å": {"Ru–C": 1.94}, "Hirshfeld_charge_e": -0.12}, {"part": "CO", "count": 1, "distances_Å": {"Ru–C": 1.879}, "Hirshfeld_charge_e": -0.05}, {"part": "NMe3", "count": 1, "distances_Å": {"Ru–N": 2.241}, "Hirshfeld_charge_e": 0.23}], "angles_degrees": {"C–Ru–C": [90, 91, 120], "C–Ru–N": [90, 180]}, "zero_point_energy_eV": 4.308, "atoms_Å": "Ru 0.000 0.000 0.000; C -0.662 1.620 -0.838; O -1.034 2.589 -1.329; C 1.690 0.789 0.228; O 2.721 1.266 0.367; C -0.169 -0.230 1.919; O -0.249 -0.354 3.057; C 0.788 -1.407 -1.079; O 1.275 -2.230 -1.714; C -2.372 -1.002 -1.707; N -2.015 -0.943 -0.273; C -3.055 -0.164 0.433; C -2.022 -2.321 0.264; H -1.625 -1.591 -2.252; H -2.391 0.011 -2.127; H -3.366 -1.468 -1.835; H -3.083 0.859 0.039; H -4.045 -0.635 0.295; H -2.822 -0.119 1.504; H -3.018 -2.780 0.127; H -1.270 -2.926 -0.256; H -1.776 -2.303 1.333"}}, {"species": "Ru(CO)4(NMe3)⁺", "spin": "doublet", "⟨S²⟩_in_ωB97M-V": 0.75, "spins_relaxed": ["doublet", "quartet"], "starts_relaxed": {"by the learned potential": 26, "by DFT": 4}, "in_ωB97X-D3(BJ)": {"parts": [{"part": "Ru", "count": 1, "Hirshfeld_charge_e": 0.31, "Hirshfeld_spin": 0.65}, {"part": "CO", "count": 2, "distances_Å": {"Ru–C": 1.986}, "Hirshfeld_charge_e": 0.09, "Hirshfeld_spin": 0.09}, {"part": "CO", "count": 1, "distances_Å": {"Ru–C": 1.971}, "Hirshfeld_charge_e": 0.07, "Hirshfeld_spin": 0.07}, {"part": "CO", "count": 1, "distances_Å": {"Ru–C": 1.934}, "Hirshfeld_charge_e": 0.07, "Hirshfeld_spin": 0.05}, {"part": "NMe3", "count": 1, "distances_Å": {"Ru–N": 2.197}, "Hirshfeld_charge_e": 0.36, "Hirshfeld_spin": 0.05}], "angles_degrees": {"C–Ru–C": [88, 95, 96, 97, 167], "C–Ru–N": [91, 95, 170]}, "zero_point_energy_eV": 4.315, "atoms_Å": "Ru 0.000 0.000 0.000; C 0.361 -0.387 1.914; O 0.581 -0.657 2.989; C -1.371 -1.392 -0.258; O -2.131 -2.216 -0.414; C 1.482 -1.161 -0.443; O 2.344 -1.846 -0.703; C 0.031 0.631 -1.883; O 0.064 0.935 -2.971; C -2.251 1.214 1.731; N -1.418 1.582 0.557; C -0.609 2.780 0.900; C -2.346 1.935 -0.548; H -1.618 1.042 2.610; H -2.826 0.305 1.511; H -2.953 2.031 1.965; H 0.051 2.553 1.747; H -1.268 3.621 1.176; H 0.002 3.074 0.036; H -3.061 2.702 -0.209; H -1.786 2.340 -1.400; H -2.904 1.044 -0.866"}}, {"species": "Ru(CO)4(NMe3)⁻", "spin": "doublet", "⟨S²⟩_in_ωB97M-V": 0.76, "starts_relaxed": {"by the learned potential": 22, "by DFT": 3}, "in_ωB97X-D3(BJ)": {"parts": [{"part": "Ru", "count": 1, "Hirshfeld_charge_e": 0.06, "Hirshfeld_spin": 0.33}, {"part": "CO", "count": 2, "distances_Å": {"Ru–C": 1.884}, "Hirshfeld_charge_e": -0.26, "Hirshfeld_spin": 0.09}, {"part": "CO", "count": 2, "distances_Å": {"Ru–C": 1.917}, "Hirshfeld_charge_e": -0.25, "Hirshfeld_spin": 0.24}, {"part": "NMe3", "count": 1, "distances_Å": {"Ru–N": 4.777}, "Hirshfeld_charge_e": -0.04, "Hirshfeld_spin": 0.01}], "angles_degrees": {"C–Ru–C": [98, 120, 148], "C–Ru–N": [67, 69, 144]}, "zero_point_energy_eV": 4.175, "atoms_Å": "Ru 0.000 0.000 0.000; C 1.267 1.292 0.522; O 2.074 2.005 0.963; C 1.043 -0.879 -1.348; O 1.693 -1.417 -2.147; C -1.579 1.002 0.432; O -2.527 1.611 0.710; C -0.328 -1.489 1.108; O -0.424 -2.352 1.881; C 3.261 -3.023 1.219; N 3.971 -1.913 1.842; C 4.441 -0.977 0.830; C 3.115 -1.235 2.811; H 3.937 -3.555 0.529; H 2.369 -2.695 0.648; H 2.928 -3.733 1.992; H 3.615 -0.535 0.238; H 4.993 -0.154 1.313; H 5.127 -1.493 0.138; H 2.210 -0.794 2.349; H 3.682 -0.427 3.301; H 2.795 -1.951 3.585"}}], "notes_on_the_results": {"doubts": ["ωB97M-V lies 0.41 eV outside the other functionals' range for e⁻ + Ru(CO)4(NMe3) → Ru(CO)3(NMe3)⁺ + CO + 2 e⁻ (and over 0.3 eV for 1 more threshold), so the main value is unsure. In smaller compounds of transition metals where it did so, CCSD(T) usually lay towards the others."]}, "run_times": ["ωB97X-D3(BJ) relaxations of a neutral species, with its vibrations, and its single points in four functionals and with spin–orbit coupling, and its ions at that structure, its Hartree–Fock orbitals and its dipole in small fields, in PySCF, 2 runs (20 to 22 atoms): 1,430 to 2,726 s each on 16 vCPUs (Intel Xeon).", "search over the ions' shapes, conformers and spins, with the learned potential OrbMol-v2, 4 runs (9 to 22 atoms): 23 to 154 s each on 4 vCPUs (AMD EPYC, Intel Xeon).", "ωB97X-D3(BJ) relaxations of a cation, with its vibrations, and its single points in four functionals and with spin–orbit coupling, in PySCF, 2 runs (20 to 22 atoms): 1,668 to 3,080 s each on 16 vCPUs (AMD EPYC).", "ωB97X-D3(BJ) relaxations of an anion, with its vibrations, and its single points in four functionals and with spin–orbit coupling, in PySCF, 2 runs (20 to 22 atoms): 1,363 to 3,538 s each on 16 vCPUs (AMD EPYC).", "ωB97X-D3(BJ) relaxations of a neutral species, with its vibrations, and its single points in four functionals and with spin–orbit coupling, and its ions at that structure, its Hartree–Fock orbitals and its dipole in small fields, in PySCF, 2 runs (2 to 13 atoms): 21 to 304 s each on 4 vCPUs (AMD EPYC).", "ωB97X-D3(BJ) relaxations of a cation, with its vibrations, and its single points in four functionals and with spin–orbit coupling, in PySCF, 2 runs (2 to 13 atoms): 26 to 242 s each on 4 vCPUs (AMD EPYC).", "ωB97X-D3(BJ) relaxations of an anion, in PySCF, 2 runs (2 to 13 atoms): 14 to 129 s each on 4 vCPUs (AMD EPYC).", "ωB97X-D3(BJ) relaxations of a neutral species, with its vibrations, and its single points in four functionals and with spin–orbit coupling, and its ions at that structure, its Hartree–Fock orbitals and its dipole in small fields, in PySCF (9 atoms): 1,235 s on 8 vCPUs (AMD EPYC).", "ωB97X-D3(BJ) relaxations of a cation, with its vibrations, and its single points in four functionals and with spin–orbit coupling, in PySCF (9 atoms): 1,551 s on 8 vCPUs (AMD EPYC).", "ωB97X-D3(BJ) relaxations of an anion, with its vibrations, and its single points in four functionals and with spin–orbit coupling, in PySCF (9 atoms): 1,226 s on 8 vCPUs (AMD EPYC)."]}